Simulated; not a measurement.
{"compound": "Zr(C8H9)(C7H7)", "formula": "C15H16Zr", "g_per_mol": 287.5, "ligands_with_charges_guessed_from_their_bond_lengths": {"C8H9": "C=CCc1ccc[cH-]1, bound by 5 C", "C7H7": "C1=CC=C[CH-]C=C1, bound by 7 C"}, "crystal": "The start is a measured structure (at 150 K, Glöckner et al., 2009, doi:10.1021/om900847y; COD 4070479). Some of its sites were disordered, and only one of each was kept. As it's used here, it's in P2_1/c and is made of molecules, with 4 C15H16Zr in a primitive cell.", "method": "Plane-wave PAW DFT in VASP 6.6.1, at 520 eV, without spin–orbit coupling. rev-vdW-DF2 relaxed the crystal, with its cell and in its starting symmetry unless a mode at Γ proved clearly unstable, and the free molecule. r²SCAN-D4, r²SCAN+rVV10 and, in all but the dearest crystals, PBE0-D4 are single points on those structures. The compound is taken to stay this crystal and to evaporate whole: melting, other crystal forms, the loss of a ligand and decomposition weren't calculated, so a value doesn't show that it can be sublimed. Each molecule is in a cube that keeps it over 9 Å from its images, with a dipole correction. The crystal's k-mesh is 2×2×2 for its energies, in a primitive cell of 8.0×11.5×13.4 Å, and repeats over at least 10.5 Å for its relaxation. PBE0's exact exchange is cut off at 7 Å in both phases. No larger or smaller molecule was tried in the vapour. Its vibrations weren't calculated, so it has no vapour pressure, and the crystal's stability is untested.", "known_errors": ["In a check against measurements, rev-vdW-DF2 met our marks for enthalpies and temperatures, but missed our mark for changes between like compounds. They're mostly halides, carbonyls, cyclopentadienyls and β-diketonates, with no amide or alkoxide. Some vibrations, single points and gases' shapes were redone after its first scores.", "On 69 measured crystals the enthalpy's mean error was 13% in rev-vdW-DF2, 13% in r²SCAN-D4, 19% in r²SCAN+rVV10 and 11% in PBE0-D4, with biases of +8%, +3%, +17% and +3%. Part of that is the measurements', as two of one compound differ by 13% on average, in the 39 that have several. In rev-vdW-DF2 the change between 92 like pairs was off by 14 kJ/mol (81% of its mean size), with the right sign in 40 of the 53 changes of 10 kJ/mol or more.", "On 29, the kelvins at which a measured pressure is reached were off by 8%, 12%, 8% and 12%, in that order of methods, and the pressures by a mean 1.0, 1.6, 1.0 and 1.7 powers of ten. For the 16 metal-organics, hypothetical packings included, log10 of the calculated pressure over the measured one averaged +1.2, +1.9, +0.1 and +2.4, and 9 M(acac)3's entropies of sublimation were 12 to 20% too high, which r²SCAN+rVV10's high enthalpies offset.", "Hypothetical packings were off by 24% in 25 enthalpies and 15% in 6 temperatures, in rev-vdW-DF2. The worst temperature, ZrBr4's, was off by -44%.", "A second DFT program, our DFT code, repeated 44 early crystals' static energies on the same structures. It differed by a mean 1.5% in r²SCAN+rVV10, but was always lower in rev-vdW-DF2: by 4 to 7% for compounds with carbon, and by up to 18% for halides.", "In small crystals, 680 eV (six tested) or finer grids (five) moved the static energies by 0.6% at most. Another 3 Å on the least vacuum and the mesh's least repeat (eleven) moved them by up to 0.3%, or 2% in SbI3. A larger cell for the vibrations moved six crystals' entropies by up to 1.6%, and their lowest optical modes by up to 7%, but in 39 whose first cell had forces of over 0.04 eV/Å it moved the entropy by up to 6%, and in 17 of those a low mode by 10 to 58%. ", "For a random 30 early molecules of over 35 atoms, a longer search of the gas's shapes, from another seed, gained at most 0.6 kJ/mol (0.3% of the static energy). "], "spin": {"net_unpaired_electrons": "0", "about": "The lowest that was found in r²SCAN, for the molecule in its starting shape. It's held in both phases, with the crystal's molecules parallel.", "others_in_kJ_per_mol_above_it": {"2": 80}}, "sublimation": [{"change": "Zr(C8H9)(C7H7), crystal → Zr(C8H9)(C7H7), gas", "static_energy_kJ_per_mol": {"rev-vdW-DF2": 112.9, "r²SCAN-D4": 99.6, "r²SCAN+rVV10": 117.9, "PBE0-D4": 95.6, "range": "22.3 kJ/mol, 21% of their mean size"}, "enthalpy_at_298_K_kJ_per_mol_guessed_as_2RT_less": {"rev-vdW-DF2": 107.9, "r²SCAN-D4": 94.6, "r²SCAN+rVV10": 112.9, "PBE0-D4": 90.6, "range": "22.3 kJ/mol, 22% of their mean size"}}], "parts_of_the_first_static_energy_kJ_per_mol": {"parting_the_rigid_molecules_in_rev-vdW-DF2": 118.3, "their_relaxing_in_the_gas_in_rev-vdW-DF2": -5.4, "the_D4_term_of_r²SCAN-D4": 60.7, "the_D4_term_of_PBE0-D4": 101.5}, "in_rev-vdW-DF2": {"mean_bonds_Å": {"measured": {"Zr–C": 2.4}, "relaxed_crystal": {"Zr–C": 2.414}, "gas": {"Zr–C": 2.415}}, "crystal": {"density_g_per_cm3": 1.576, "short_contacts_between_molecules_Å": {"C···H": 2.55, "H···H": 2.24, "C···C": 3.57}, "space_group": "P2_1/c", "hall_symbol": "-P 2ybc", "cell_Å_and_degrees": [13.447, 8.019, 11.494, 90.0, 102.201, 90.0], "fractional_sites": "Zr 0.6980 0.4530 0.8973; C 0.9851 0.7353 0.8570; C 0.9047 0.7869 0.8986; C 0.8890 0.7501 0.0216; C 0.5682 0.2805 0.7942; C 0.6351 0.1809 0.8806; C 0.5938 0.3963 0.7101; C 0.7439 0.1713 0.9031; C 0.6923 0.4414 0.6915; C 0.8125 0.2588 0.8447; C 0.7895 0.3795 0.7509; C 0.6094 0.6614 0.0012; C 0.6553 0.5452 0.0902; C 0.6888 0.7479 0.9612; C 0.7628 0.5603 0.1052; C 0.7843 0.6866 0.0265; H 0.9936 0.7657 0.7671; H 0.0459 0.6611 0.9117; H 0.8459 0.8624 0.8417; H 0.9027 0.8665 0.0752; H 0.9465 0.6594 0.0656; H 0.4879 0.2779 0.7994; H 0.5998 0.1161 0.9453; H 0.5303 0.4701 0.6612; H 0.7796 0.0998 0.9818; H 0.6936 0.5457 0.6305; H 0.8931 0.2399 0.8833; H 0.8552 0.4430 0.7293; H 0.5281 0.6808 0.9679; H 0.6162 0.4587 0.1386; H 0.6782 0.8445 0.8929; H 0.8188 0.4863 0.1663"}, "gas": {"Zr(C8H9)(C7H7)": {"search": "The learned potential OrbMol-v2 relaxed 40 shaken starts, with any groups turned, and no other isomer tried. DFT relaxed the shape that it has in the crystal's start, and the potential's lowest. The second ended lower, by 2.9 kJ/mol. One ring was then turned halfway to its next atom and it was relaxed again, which gained under 0.3 kJ/mol, if anything.", "ligand_atoms_at_bonding_distance": "Zr has 12 C", "dipole_D": 2.03, "structure_Å": "Zr -0.325 0.446 0.062; C 2.772 -3.281 -1.467; C 1.855 -2.714 -0.681; C 2.141 -2.089 0.654; C -1.533 0.616 -1.952; C -1.825 1.775 -1.164; C -1.542 -0.759 -1.555; C -2.201 1.843 0.216; C -1.841 -1.317 -0.271; C -2.376 0.771 1.149; C -2.212 -0.635 0.934; C 1.868 1.642 0.139; C 1.425 1.524 1.486; C 2.145 0.332 -0.348; C 1.428 0.141 1.827; C 1.881 -0.603 0.697; H 2.509 -3.717 -2.432; H 3.823 -3.332 -1.170; H 0.810 -2.667 -1.013; H 3.197 -2.278 0.923; H 1.527 -2.577 1.433; H -1.171 0.812 -2.963; H -1.659 2.735 -1.656; H -1.191 -1.467 -2.308; H -2.282 2.848 0.633; H -1.695 -2.394 -0.176; H -2.568 1.070 2.180; H -2.301 -1.262 1.822; H 1.970 2.569 -0.424; H 1.128 2.344 2.138; H 2.503 0.077 -1.345; H 1.142 -0.284 2.788"}}}, "run_times": ["r²SCAN single point on a molecule, to choose its spin, in VASP, 2 runs (32 atoms): 64 to 82 s each on 16 vCPUs (AMD EPYC).", "rev-vdW-DF2 relaxation of a crystal and its cell in VASP (128 atoms): 1,532 s on 16 vCPUs (AMD EPYC).", "single points on a crystal, up to r²SCAN+rVV10, in VASP (128 atoms): 550 s on 16 vCPUs (Intel Xeon).", "single points on a crystal, up to PBE0, in VASP (128 atoms): 5,196 s on 16 vCPUs (AMD EPYC).", "rev-vdW-DF2 single point on a molecule in its crystal's shape, in VASP (32 atoms): 108 s on 16 vCPUs (Intel Xeon).", "a search of a molecule's shapes, with the learned potential OrbMol-v2 (32 atoms): 171 s on 8 vCPUs (AMD EPYC).", "rev-vdW-DF2 relaxation of a molecule in VASP, 3 runs (32 atoms): 474 to 2,054 s each on 16 vCPUs (AMD EPYC).", "single points on a molecule, up to r²SCAN+rVV10, in VASP (32 atoms): 225 s on 16 vCPUs (AMD EPYC).", "single points on a molecule, up to PBE0, in VASP (32 atoms): 202 s on 16 vCPUs (AMD EPYC)."]}